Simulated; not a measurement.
{"formula": "MgHfO3", "space_group": "R3c", "property": "Pockels effect", "method": {"name": "r²SCAN perturbation theory for χ⁽²⁾, the Raman tensors, the Born charges and the vibrations at Γ, in a clamped cell at 0 K and at low optical frequency", "program": "The DFT code, with our own scripts for combining those by Veithen, Gonze and Ghosez's formula", "known_error": "In our tests on ten bulk crystals with gaps over 1.5 eV in r²SCAN, a main entry was typically 16% from the measured one and 0.6 to 1.3 times it, but three or four times off against films of AlN and GaN, and other entries were rougher."}, "notes": ["r is in Voigt's notation, with x along a and z along c. Symmetry gives the entries that aren't listed, and all change sign in the inverted crystal.", "Each largest value is over all polarisations of the light and directions of the field. The field's sense, which isn't given, is the one that makes r positive, and its parts' signs follow that.", "A field E changes the refractive index n by −n³rE/2.", "The values leave out spin–orbit coupling.", "The remaining notes are on the crystal's structure and ground state.", "The gap in r²SCAN is typically 20 to 30% too narrow, by our tests."], "values": {"largest_r_pm_per_V": 6.99, "largest_n3r_pm_per_V": 51.1, "largest_n3r_over_the_permittivity_along_the_field_pm_per_V": 3.06, "of_the_largest_r": {"light_polarised": "along c", "field": "along c", "electrons_part_pm_per_V": 1.57, "ions_part_pm_per_V": 5.41, "clamped_permittivity_along_the_field": 16.7, "vibrations_that_give_most": [{"frequency_cm-1": 236, "part_pm_per_V": 2.69, "kinetic_energy": "48% on O, 28% on Hf and 24% on Mg"}, {"frequency_cm-1": 527, "part_pm_per_V": 1.58, "kinetic_energy": "98% on O"}, {"frequency_cm-1": 303, "part_pm_per_V": 1.03, "kinetic_energy": "63% on Mg and 37% on O"}]}, "r_pm_per_V": {"r33": 6.99, "r22": -1.54, "r51": 0.73, "r13": -0.72}, "electrons_parts_pm_per_V": {"r33": 1.57, "r22": -0.42, "r51": -0.18, "r13": -0.18}, "ions_parts_pm_per_V": {"r33": 5.41, "r22": -1.12, "r51": 0.92, "r13": -0.54}, "refractive_indices_for_light_polarised": {"across c": 1.968, "along c": 1.942}}, "structure": {"cell": {"a": 5.262, "c": 14.206}, "sites": [["Mg", "6a", 0, 0, 0], ["Hf", "6a", 0, 0, 0.2106], ["O", "18b", 0.0345, 0.3618, 0.2739]], "relaxed_in": "r²SCAN", "starting_structure": "a calculated one, made by putting other elements into a structure from the Materials Project or the Crystallography Open Database and relaxing it with the learned potential PET-OMat"}, "ground_state": {"method": "r²SCAN", "program": "dft", "energy_above_hull_meV_per_atom": 32, "magnetic_order": "none"}, "notes_on_the_results": {"notes": ["The electrons' response keeps r²SCAN's own gap, which is about 5.9 eV on its k-mesh, though a mesh can miss the band edges. The cell is clamped, as above its acoustic resonances, so the part that a piezoelectric strain adds is left out.", "The product n³r is largest for about the same light and field as r.", "The ratio of n³r to the clamped permittivity along the field is largest for about the same light and field as r."]}, "run_times": {"this_property": ["r²SCAN DFPT Raman tensors and χ⁽²⁾ with their ground state (10 atoms, 3×3×3 k-mesh, 4×4×4 k-mesh for the density and further k-points of its own for the field's response): 28 s on 16 vCPUs (AMD EPYC).", "r²SCAN DFPT Γ-point phonons, permittivity and Born charges with their ground state (10 atoms, 108 k-points, further k-points of its own for the field's response): 99 s on 4 vCPUs (Intel Xeon Platinum 8259CL).", "Together these used 14 vCPU-minutes."]}}